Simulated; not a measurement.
{"formula": "Y2Au3Ga4Al", "space_group": "P-4m2", "property": "Bader charges", "method": {"name": "r²SCAN, with Bader's analysis of the density", "program": "our DFT code", "known_error": "In our tests on over 100 crystals, our DFT code's and VASP's mean charges of an element differed by 0.01 e in the median, and by about 0.3 e at most, in perchlorates, where our DFT code's match a calculation with all the electrons."}, "notes": ["Sites are numbered by element in the order of the structure's list, and are given only where an element's atoms differ by 0.05 e or more.", "A Bader charge is not an oxidation state: in a salt it's usually smaller, and in an alloy it also counts how the atoms share the space.", "Our own script averages the atoms' charges, and gives any maximum of the density on a bond between two like atoms of a non-metal or metalloid to those atoms.", "Electrons between the atoms, as in an electride, count as an atom's unless the density has a maximum there.", "The values leave out spin–orbit coupling."], "values": {"mean_charges_e": {"Y": 1.77, "Au": -1.47, "Ga": -0.11, "Al": 1.32}, "charges_of_unlike_sites_e": {"Ga1": 0.38, "Ga2": 0.38, "Ga3": -0.61}, "mean_basin_volumes_Å3": {"Y": 16.3, "Au": 26.2, "Ga": 17.5, "Al": 10.6}}, "structure": {"cell": {"a": 4.109, "c": 11.366}, "sites": [["Y", "2g", 0, 0.5, 0.2434], ["Au", "1a", 0, 0, 0], ["Au", "2g", 0, 0.5, 0.6417], ["Ga", "1c", 0.5, 0.5, 0.5], ["Ga", "1d", 0, 0, 0.5], ["Ga", "2g", 0, 0.5, 0.8589], ["Al", "1b", 0.5, 0.5, 0]], "relaxed_in": "r²SCAN", "starting_structure": "a calculated one from the Alexandria database"}, "ground_state": {"method": "r²SCAN", "program": "our DFT code", "energy_above_hull_meV_per_atom": 10, "magnetic_order": "none"}, "run_times": {"this_property": ["Our DFT code, r²SCAN single point with Bader charges (10 atoms, 432 k-points): 45 s on 4 vCPUs (AMD EPYC)."]}}